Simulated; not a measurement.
{"formula": "CaZn10In", "space_group": "Pmmm", "property": "optical response and colour of a metal", "method": {"name": "r²SCAN", "program": "dft", "known_error": "In our tests on 21 metals, its reflectance near 633 nm missed the measured one by 4 percentage points in the median, but by 19 to 28 in copper, TiN and AuAl₂, and in an earlier test by 38 in VN."}, "notes": ["The spectrum is that of independent particles, without local fields or spin–orbit coupling. The free electrons' damping isn't calculated, but taken as 0.1 eV. The transitions between bands are smeared by 0.1 eV, and their lifetimes, which would smooth peaks and dips, are left out.", "A reflectance is a flat surface's at normal incidence, and the colour is that of its mirror reflection in daylight. They and ε are means over polarisations. The film is free-standing and has that mean ε, and the sunlight is AM1.5G. The sphere is far smaller than the wavelength, and a value for a range is a mean over photon energy. The dip is the lowest clear local minimum from 390 to 750 nm, and its place is only rough.", "The lowest plasmon is taken as the first energy at which ε₁ rises through zero with an ε₂ under 2, or under 5 if that zero is sharp. The strongest peak of energy loss can lie far higher. Over 8 eV ε₁ often grazes zero, so the plasmon can be many eV wide, and another zero could have counted. Its energy hasn't been tested against measurement."], "values": {"unscreened_plasma_energy_of_free_electrons_eV": 6.47, "least_unscreened_plasma_energy_over_polarisations_eV": 5.89, "polarisation_of_plasmon_and_onset": "along a", "lowest_plasmon_eV": 11.68, "interband_onset_eV": null, "reflectance_percent": {"450 nm": 75, "550 nm": 73, "633 nm": 75, "650 nm": 75}, "permittivity_at_633_nm": {"ε1": -22, "ε2": 24}, "dip_in_reflectance": {"wavelength_nm": 530, "reflectance_percent": 72}, "interband_ε2": {"0.5 eV": 105, "0.75 eV": 91, "1 eV": 61, "1.25 eV": 45, "1.5 eV": 36, "2 eV": 23, "3 eV": 12, "5 eV": 2.8}, "plasmonic_quality_−ε1/ε2_at_633_nm": 0.91, "colour_CIELAB": {"L*": 89, "a*": 2, "b*": -1, "C*": 2}, "sunlight_absorbed_by_an_opaque_piece_percent": 22, "daylight_through_a_10_nm_film_percent": 16, "width_of_hyperbolic_range_eV": 0.0, "absorption_of_a_small_sphere_in_water_um2_per_um3": {"400 to 700 nm": 8.8, "700 to 1350 nm": 2.4}, "mean_interband_ε2_from_800_to_2500_nm": 64}, "structure": {"cell": {"a": 4.235, "b": 5.263, "c": 9.15}, "sites": [["Ca", "1a", 0, 0, 0], ["Zn", "1d", 0.5, 0, 0.5], ["Zn", "1f", 0.5, 0.5, 0], ["Zn", "2q", 0, 0, 0.341], ["Zn", "2r", 0, 0.5, 0.1841], ["Zn", "4v", 0.5, 0.2405, 0.2391], ["In", "1g", 0, 0.5, 0.5]], "relaxed_in": "r²SCAN", "starting_structure": "a calculated one from the Alexandria database"}, "ground_state": {"method": "r²SCAN", "program": "dft", "energy_above_hull_meV_per_atom": 110, "magnetic_order": "none"}, "notes_on_the_results": {"notes": ["The free electrons' plasma energy is 6.47 eV (6.9 along a, 5.9 along b and 6.6 along c). The plasmon is given for light polarised along a, where the crystal conducts best. With the transitions between bands, the lowest plasmon lies at 11.68 eV, where that polarisation's ε₁ rises through zero and ε₂, with the free electrons' part, is 0.63.", "For light polarised along a, the ε₂ of the transitions between bands is already over 1 at 0.3 eV, the lowest energy that is looked at, so no onset is given. A clear window, in which it stays under 1 just above the plasmon, is looked for only where the plasmon lies under 5 eV.", "At 633 nm, by axis, ε is −11 + 25i along a, −31 + 23i along b and −25 + 26i along c. Depending on the polarisation, it reflects 67% along a, 82% along b and 77% along c, a contrast of 15 points.", "The absorption of a small sphere of it in water has no strong, clear peak between 0.5 and 5 eV, but rises to 114 μm² per μm³ by 5 eV. The sphere's plasmon needs ε₁ near −3.5 and a small ε₂."]}, "run_times": {"this_property": ["r²SCAN single point with independent-particle optics (12 atoms, 280 k-points, 140-point k-mesh for the optics, 140 bands, k·p interpolation between the k-points): 1.7 min on 4 vCPUs (AMD EPYC)."]}}